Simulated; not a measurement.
{"formula": "Mg3ZrNi4", "space_group": "P4/mmm", "property": "relaxed structure and formation energy", "method": {"name": "r²SCAN", "program": "dft", "known_error": "On magnetic metals in our tests, it missed measured formation enthalpies by 0.08 eV per atom and volumes by 2% on average. Its competing phases and elements may have used any of our builds. Put on one zero, their energies agreed within 0.13 meV per atom in nine of ten, but about one magnetic run in fifty ended in another state."}, "notes": ["The hull is built from a list of measured and predicted phases of these elements, in the same method. Most of those were relaxed by a learned potential and then loosely by DFT, which in a few left the potential's cell as it was.", "In our tests the cohesive energies of 22 transition metals missed by 0.4 eV per atom on average, and a compound carries its elements' errors in proportion.", "The states at the Fermi level are averaged over about 0.1 eV.", "A label such as Mg1 counts that element's sites, in the structure's order.", "The formation energy is relative to hcp Mg, ω-Zr (lower in r²SCAN than its usual form) and ferromagnetic fcc Ni.", "Our list of phases has no other structure of this formula, so none was compared."], "caution": "Some of these results are doubtful; see the notes after them.", "structure": {"cell": {"a": 3.113, "c": 12.105}, "sites": [["Mg", "1a", 0, 0, 0], ["Mg", "2g", 0, 0, 0.2429], ["Zr", "1b", 0, 0, 0.5], ["Ni", "2h", 0.5, 0.5, 0.1208], ["Ni", "2h", 0.5, 0.5, 0.3752]], "relaxed_in": "r²SCAN", "before_relaxation": {"source": "a guess, made by putting other elements into a known structure and scaling its cell", "space_group": "P4/mmm", "cell": {"a": 2.906, "c": 14.074}, "sites": [["Mg", "1a", 0, 0, 0], ["Mg", "2g", 0, 0, 0.2478], ["Zr", "1b", 0, 0, 0.5], ["Ni", "2h", 0.5, 0.5, 0.1246], ["Ni", "2h", 0.5, 0.5, 0.3791]]}}, "values": {"formation_energy_eV_per_atom": -0.157, "energy_above_hull_meV_per_atom": 130, "cohesive_energy_eV_per_atom": 3.84, "band_gap_eV": 0.0, "states_at_fermi_level_per_eV_per_atom": 0.44, "unenhanced_sommerfeld_coefficient_mJ_per_K2_per_mol_of_atoms": 1.03, "density_g_per_cm3": 5.65, "volume_Å3_per_atom": 14.67, "magnetic_order": "antiferromagnetic", "kind_of_order_is_decided_in_this_method": false, "net_moment_μB_per_formula_unit": 0.0, "dimensions_of_bonding": 3, "is_polar": false, "nearest_neighbours_Å": {"Mg–Ni": 2.64, "Zr–Ni": 2.67}, "neighbours": {"Mg1": "8 Ni at 2.64 Å and 6 Mg (2 at 2.94 and 4 at 3.11 Å)", "Mg2": "8 Ni (4 at 2.65 and 4 at 2.72 Å), 5 Mg (1 at 2.94 and 4 at 3.11 Å) and 1 Zr at 3.11 Å", "Zr": "8 Ni at 2.67 Å, 2 Mg at 3.11 Å and 4 Zr at 3.11 Å", "Ni1": "8 Mg (4 at 2.64 and 4 at 2.65 Å) and 6 Ni (1 at 2.93, 1 at 3.08 and 4 at 3.11 Å)", "Ni2": "4 Zr at 2.67 Å, 4 Mg at 2.72 Å and 6 Ni (1 at 3.02, 1 at 3.08 and 4 at 3.11 Å)"}, "lowest_mixture_of_other_formulas": [{"formula": "MgZrNi4", "space_group": "F-43m", "share_of_atoms": 0.75, "formation_energy_eV_per_atom": -0.383, "structure_is_by_analogy": true}, {"formula": "Mg", "share_of_atoms": 0.25}], "energy_above_that_mixture_meV_per_atom": 130}, "notes_on_the_results": {"notes": ["DFT reaches this structure both by itself and after a learned potential has taken the relaxation's first steps. No distortion of lower symmetry was looked for, except any that an order of spins or orbitals brings, so the crystal may be unstable against one.", "The crystal's relaxation moved far from the starting structure.", "The magnetic order is undecided, since the lowest states are too close to rank with confidence. DFT often gives a metal weak moments that the real one lacks, so this one's may not be real."]}, "run_times": {"relaxation_and_ground_state": ["The learned potential PET-OMat, first guess at the structure, which DFT may not use (8 atoms): 11 s on 4 vCPUs (Intel Xeon).", "r²SCAN single point, 22 runs: from 8 s (8 atoms, 256 k-points, light settings) to 65 s (16 atoms, 128 k-points, spin-polarised, light settings) on 4 vCPUs, summing to 8.9 min.", "r²SCAN single point, 3 runs (16 atoms, spin-polarised): from 12 s (128 k-points, light settings) to 28 s (392 k-points) on 16 vCPUs (AMD EPYC), summing to 53 s.", "r²SCAN relaxation, 2 runs (spin-polarised): 16 s (8 atoms, 324 k-points, 6 steps) and 21 s (16 atoms, 162 k-points, 5 steps) on 16 vCPUs (AMD EPYC).", "r²SCAN relaxation, 2 runs (8 atoms): 15 s (144 k-points, 6 steps) and 19 s (128 k-points, 9 steps) on 4 vCPUs.", "r²SCAN single point, 6 runs (16 atoms, 128 k-points, spin-polarised, light settings): 47 to 59 s each on 4 vCPUs, summing to 5.3 min.", "r²SCAN single point, 6 runs (16 atoms, 128 k-points, spin-polarised, light settings): 82 s to 1.9 min each on 16 vCPUs (AMD EPYC), summing to 9.3 min.", "r²SCAN single point with band energies (16 atoms, 392 k-points, bands at 120 k-points, spin-polarised): 48 s on 16 vCPUs (AMD EPYC).", "Together these used 4.1 vCPU-hours."]}}